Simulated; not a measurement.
{"formula": "Er5Mg24", "space_group": "I-43m", "property": "plasma frequency and Fermi velocity", "method": {"name": "r²SCAN", "program": "Our DFT code and BoltzTraP2 26.3.1", "known_error": "In our tests on 28 metals, its plasma frequencies missed the measured ones by 13% in the median and were mostly too high, most of all in the magnets Fe and FeSn, at 1.7 and 2.6 times the measured."}, "notes": ["BoltzTraP2 interpolated the bands from 220 irreducible k-points. The sums over the Fermi surface are at 300 K, without spin–orbit coupling. The plasma frequency is Drude's, unscreened. All electrons are taken to have one mean free path λ, which isn't calculated. Correlations that make electrons heavier are left out.", "The remaining notes are on the crystal's structure and ground state.", "Er is calculated as trivalent, with its 4f electrons held in the core, so their moment and levels are left out. Its PAW file is pslibrary's, regenerated with an added f projector that was set by agreement with VASP."], "structure": {"cell": {"a": 11.189}, "sites": [["Er", "2a", 0, 0, 0], ["Er", "8c", 0.1864, 0.1864, 0.1864], ["Mg", "24g", 0.0902, 0.0902, 0.7189], ["Mg", "24g", 0.1436, 0.1436, 0.467]], "relaxed_in": "r²SCAN", "starting_structure": "a calculated one from the Materials Project"}, "values": {"plasma_frequency_eV": 2.78, "rms_fermi_velocity_1e5_m_per_s": 3.31, "resistivity_times_mean_free_path_1e-16_ohm_m2": 24.7}, "ground_state": {"method": "r²SCAN", "program": "our DFT code", "energy_above_hull_meV_per_atom": 0, "magnetic_order_without_4f_moments": "none"}, "notes_on_the_results": {"notes": ["On their own k-mesh, these sums have 0.65 states per eV and atom at the Fermi level."]}, "run_times": {"this_property": ["Our DFT code, r²SCAN single point with band energies, 9 runs (29 atoms, 4×4×4 k-mesh): from 19 s (bands at 10 k-points) to 3.0 min (bands at 320 k-points) on 16 vCPUs, summing to 13 min.", "BoltzTraP2, band interpolation and Boltzmann transport, 5 runs (29 atoms, 16 bands): from 2 s (10 irreducible k-points) to 7 s (220 irreducible k-points) on 4 vCPUs (AMD EPYC), summing to 19 s.", "Together these used 3.6 vCPU-hours."]}}